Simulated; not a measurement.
{"formula": "PbYb2S4", "space_group": "Pnma", "property": "band gap", "method": {"name": "HSE06, without phonons or spin–orbit coupling", "program": "dft", "known_error": "In our tests HSE06 left no gap in two magnets that are measured to have one of about 1 eV or more."}, "notes": ["The calculation keeps the crystal's symmetry, so it could miss a gap that needs orbitals or charges to order, or atoms to pair.", "The remaining notes are on the crystal's structure and ground state.", "r²SCAN binds trivalent Yb too weakly, by about 0.6 eV for each Yb atom beyond its usual error, and divalent YbCl₂ by 0.4, in our tests against measurement. It also puts Yb's filled 4f levels too high, which narrows the gap of a compound of divalent Yb or closes it.", "r²SCAN+rVV10 can give a metal moments that are too large, or that the real one lacks, and can choose the wrong order."], "caution": "The crystal's structure or ground state is in some doubt; see the notes after the results.", "values": {"band_gap_eV": 0.0, "sizes_of_the_largest_moments_within_atomic_spheres_μB": {"Yb": 0.79}}, "structure": {"cell": {"a": 11.668, "b": 4.196, "c": 13.86}, "sites": [["Pb", "4c", 0.2464, 0.25, 0.1426], ["Yb", "4c", 0.0459, 0.25, 0.8863], ["Yb", "4c", 0.155, 0.25, 0.3847], ["S", "4c", 0.0066, 0.25, 0.5316], ["S", "4c", 0.0306, 0.25, 0.2179], ["S", "4c", 0.2425, 0.25, 0.7906], ["S", "4c", 0.3518, 0.25, 0.5004]], "relaxed_in": "r²SCAN+rVV10", "starting_structure": "a calculated one from the Materials Project"}, "ground_state": {"method": "r²SCAN+rVV10", "program": "dft", "energy_above_hull_meV_per_atom": 93, "band_gap_eV": 0.0, "band_gap_with_spin_orbit_eV": 0.0, "magnetic_order": "ferromagnetic", "kind_of_order_is_decided_in_this_method": false}, "notes_on_the_results": {"notes": ["Neither spin has a gap at the Fermi level in HSE06.", "The remaining notes are on the crystal's structure and ground state.", "Another structure of this formula, one from the Materials Project in space group Pnma too but with its atoms arranged differently, lies 46 meV per atom below the crystal.", "The magnetic order is undecided, since the lowest states are too close to rank with confidence.", "With an open 4f shell on Yb, the crystal may really have a gap: in our tests r²SCAN left none in NaYbS₂, to which HSE06 gave 2.2 eV."]}, "run_times": {"this_property": ["HSE06 single point with band energies (28 atoms, 12 k-points, bands at 12 k-points, spin-polarised): 92 min on 32 vCPUs (AMD EPYC)."]}}